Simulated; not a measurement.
{"formula": "Cs2CuAmBr6", "space_group": "Fm-3m", "property": "band gap", "method": {"name": "HSE06, without phonons or spin–orbit coupling", "program": "our DFT code", "known_error": "We have no test on such magnets, and in our tests on four magnetic dioxides of actinides HSE06 missed the measured gap by 0.3 eV on average."}, "notes": ["With americium this gap may depend on the code: in our one test, of its diiodide, VASP's was 0.4 eV narrower than our DFT code's.", "HSE06 with spin–orbit coupling isn't set up here for magnets.", "Spin–orbit coupling, which is left out, splits a partly filled f shell, and may change this gap markedly.", "The remaining notes are on the crystal's structure and ground state.", "Nearly all the compounds of Am from which the hull is built are copies of like elements' compounds, so a missing competing phase is likelier than usual.", "r²SCAN binds monovalent Cu in halides too weakly against divalent Cu and the metal, by 0.3 to 0.5 eV for each Cu atom in our tests against measurement. So it makes the real CuCl, CuBr and CuI unstable, and halides with less Cu too stable.", "A partly filled 5f shell has several states in r²SCAN, and a calculation can end in one that is up to 0.1 eV per atom above the lowest, with another gap and another ranking of the magnetic orders. In our tests against measurement, r²SCAN bound trivalent americium too weakly, by about 0.8 eV for each Am atom, and tetravalent by 0.4. So it can make americium divalent where it really isn't.", "The ground state's moments on americium are the spins alone, without the orbital moments that spin–orbit coupling brings. In trivalent americium, the usual kind, the orbital moment cancels the spin, so americium may really have no moment.", "r²SCAN puts the filled 5f levels of americium too high and the empty ones too low, which can close a gap, and then makes its magnetic order unreliable.", "Without a U, r²SCAN+rVV10 can turn an insulating oxide or halide with moments into a metal.", "r²SCAN+rVV10 can give a metal moments that are too large, or that the real one lacks, and can choose the wrong order."], "caution": "The crystal's structure or ground state is in some doubt; see the notes after the results.", "structure": {"cell": {"a": 10.976}, "sites": [["Cs", "8c", 0.25, 0.25, 0.25], ["Cu", "4a", 0, 0, 0], ["Am", "4b", 0.5, 0.5, 0.5], ["Br", "24e", 0.2392, 0, 0]], "relaxed_in": "r²SCAN+rVV10", "starting_structure": "a guess, made by putting other elements into another crystal's structure, with its cell estimated from like compounds, by learned potentials and a fit to DFT's volumes"}, "values": {"band_gap_eV": 1.1, "gap_type": "direct", "valence_top_at": "L", "conduction_bottom_at": "L", "least_direct_gap_eV": 1.1, "band_gap_with_spin_orbit_eV": null}, "ground_state": {"method": "r²SCAN+rVV10", "program": "our DFT code", "energy_above_hull_meV_per_atom": 16, "band_gap_eV": 0.0, "band_gap_with_spin_orbit_eV": 0.0, "magnetic_order": "ferromagnetic"}, "notes_on_the_results": {"notes": ["Both edges belong to the majority spin.", "The structure was relaxed as a metal's, since r²SCAN+rVV10 leaves it no gap.", "The remaining notes are on the crystal's structure and ground state.", "A distortion to a lower symmetry strains the crystal by up to 0.7% and shifts atoms by up to 0.02 Å, which is averaged out in the structure that is given."]}, "run_times": {"this_property": ["Our DFT code, HSE06 single point with band energies (10 atoms, 4×4×4 k-mesh, bands at 3 k-points, spin-polarised): 3.3 min on 16 vCPUs (AMD EPYC).", "Our DFT code, HSE06 single point with band energies (10 atoms, 4×4×4 k-mesh, bands at 3 k-points, spin-polarised): 2.6 min on 32 vCPUs (Intel Xeon).", "Our DFT code, PBEsol+U single point, 5 runs (10 atoms, 2×2×2 k-mesh, spin-polarised): 18 s to 2.1 min each on 4 vCPUs (Intel Xeon), summing to 4.1 min.", "Our DFT code, PBEsol+U search for the lowest filling of the orbitals (10 atoms, 2×2×2 k-mesh, spin-polarised, light settings): 3.5 min on 4 vCPUs (Intel Xeon).", "Together these used 2.8 vCPU-hours."]}}